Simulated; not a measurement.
{"formula": "Na2S2", "space_group": "P6_3/mmc", "property": "relaxed structure and ground state", "method": {"name": "vdW-DF3-opt2", "program": "VASP 6.6.1", "in_general": "The crystal is relaxed with density functional theory in VASP, a plane-wave PAW code, using vdW-DF3-opt2, a nonlocal van der Waals functional, with spin. DFT starts from a learned potential's guess (PET-MAD or PET-OMat) where that lies near the starting structure, and from the starting structure too where the guess goes far. A few collinear magnetic orders are tried wherever a moment survives, and the relaxation keeps the starting symmetry unless such an order lowers it. All this is at 0 K, for perfectly ordered crystals, without zero-point energy, spin–orbit coupling or a Hubbard U. VASP gives the energies, forces and stresses, and our own optimiser moves the atoms and the cell, with the stress corrected for the finite cutoff.", "caveats": ["This is β-Na₂S₂, one of its two hexagonal forms."]}, "notes": ["Its formula, as written here, counts as 2 formula units."], "values": {"volume_Å3_per_atom": 21.66, "density_g_per_cm3": 2.11, "formation_energy_eV_per_atom": -0.902, "band_gap_eV": 1.16, "least_direct_gap_eV": 1.16, "magnetic_order": "none"}, "structure": {"cell": {"a": 4.444, "c": 10.134}, "sites": [["Na", "2a", 0, 0, 0], ["Na", "2c", "1/3", "2/3", 0.25], ["S", "4f", "1/3", "2/3", 0.6422]], "relaxed_in": "vdW-DF3-opt2", "starting_structure": "a calculated one from the Materials Project", "before_relaxation": {"space_group": "P6_3/mmc", "cell": {"a": 4.452, "c": 10.176}, "sites": [["Na", "2a", 0, 0, 0], ["Na", "2c", "1/3", "2/3", 0.25], ["S", "4f", "1/3", "2/3", 0.6442]]}}, "notes_on_the_results": {"notes": ["Relaxed Na₂S₂ (its formula unit is taken as NaS): space group P6_3/mmc, 8 atoms in the primitive cell, 21.66 Å³ per atom, 2.11 g/cm³", "Neighbours: Na1 has 6 S at 2.94 Å [NaS₆ octahedron, angles 82 to 98°]. Na2 has 6 S at 2.79 Å. S has 1 S at 2.19 Å and 6 Na (3 at 2.79 and 3 at 2.94 Å). The shortest Na–Na distance is 3.61 Å.", "Formation energy: −0.902 eV per atom, from bcc Na (space group Im-3m) and orthorhombic S₈ (space group Fddd).", "Magnetism: no moments survive from a start with parallel spins.", "Band gap (vdW-DF3-opt2): 1.16 eV, direct, at Γ."]}, "run_times": {"this_calculation": ["VASP, vdW-DF3-opt2 single point, 2 runs (8 atoms): 21 s (32 k-points, spin-polarised, light settings) and 23 s (147 k-points) on 16 vCPUs (Intel Xeon).", "The learned potential PET-OMat, finite-difference Hessian to precondition DFT's relaxation (8 atoms): 9 s on 4 vCPUs (Intel Xeon).", "VASP, vdW-DF3-opt2 relaxation (8 atoms, 32 k-points, 3 steps): 51 s on 16 vCPUs (Intel Xeon).", "VASP, vdW-DF3-opt2 single point with band energies (8 atoms, 75 k-points, bands at 51 k-points): 33 s on 16 vCPUs (AMD EPYC).", "Together these used 35 vCPU-minutes."]}}